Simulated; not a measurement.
{"material": "amorphous Fe₃₈Co₂₇B₂₄Sc₁₁", "nominal_atomic_percent": {"B": 24.0, "Co": 27.0, "Fe": 38.0, "Sc": 11.0}, "how_its_cells_were_made": "The learned potential PET-OMat-S 1.0 cooled 4 melts of about 100 atoms (starting temperature 2600 to 3300 K) at 72 to 89 K/ps, with its pressure corrected to DFT's, to 45% of their starting temperature, and then to 300 K in a few ps. VASP, in r²SCAN at one k-point, with collinear spin from a ferromagnetic start, then relaxed each glass's atoms and volume at 0 K. So fast a quench leaves more disorder than a real glass has, and the composition may really crystallise or unmix.", "cell": "Number 4 of 4. One cell's values scatter about the glass's.", "atoms_in_the_cell": {"B": 24, "Co": 27, "Fe": 38, "Sc": 11}, "structure": {"method": "A learned potential's quench, relaxed in r²SCAN by VASP.", "cubic_cell_side_angstrom": 10.334, "positions_angstrom": {"B": [[5.79, 6.66, 6.89], [2.23, 0.6, 0.66], [3.49, 3.94, 3.36], [0.39, 5.2, 3.95], [1.08, 9.58, 8.48], [8.42, 9.55, 7.19], [8.3, 3.16, 2.39], [10.23, 8.28, 1.16], [0.95, 2.08, 6.95], [0.89, 0.86, 1.72], [8.89, 0.41, 10.0], [7.83, 8.13, 3.76], [7.58, 2.46, 8.33], [6.77, 9.7, 6.65], [8.44, 2.89, 5.37], [0.35, 1.18, 3.33], [5.3, 3.93, 3.7], [4.84, 3.37, 6.23], [6.41, 6.07, 8.45], [1.75, 3.98, 3.73], [2.97, 6.81, 2.11], [10.19, 4.04, 10.1], [9.96, 5.02, 7.07], [4.15, 7.94, 1.77]], "Co": [[7.25, 6.71, 10.23], [7.19, 6.29, 3.76], [1.19, 2.46, 0.3], [3.98, 1.36, 0.23], [2.98, 9.81, 9.29], [7.76, 1.22, 6.51], [2.93, 2.83, 6.98], [6.25, 8.02, 5.29], [4.6, 5.79, 3.12], [6.41, 4.17, 9.36], [9.92, 0.53, 8.0], [8.55, 7.44, 1.93], [9.58, 9.72, 2.55], [8.36, 4.02, 0.6], [5.83, 5.31, 5.3], [7.48, 0.25, 8.66], [0.39, 10.09, 0.12], [3.22, 0.0, 4.63], [9.15, 4.91, 5.23], [7.94, 9.43, 0.74], [1.8, 0.15, 6.69], [9.01, 5.26, 2.74], [7.45, 3.93, 3.99], [10.03, 3.13, 3.75], [6.17, 7.75, 2.14], [0.35, 4.06, 1.74], [0.37, 6.37, 8.29]], "Fe": [[9.94, 7.43, 4.08], [9.31, 1.58, 1.48], [4.3, 7.12, 8.37], [9.34, 3.06, 7.15], [0.82, 6.41, 5.95], [6.71, 8.18, 8.15], [6.59, 4.74, 1.91], [2.26, 6.19, 4.0], [8.37, 9.53, 5.08], [0.45, 9.81, 4.58], [0.8, 6.53, 2.13], [2.07, 7.96, 7.63], [0.91, 3.7, 8.35], [8.38, 1.39, 3.81], [2.59, 4.79, 1.76], [6.31, 2.09, 2.92], [4.29, 8.17, 3.92], [2.15, 8.31, 5.23], [8.6, 4.97, 8.73], [9.69, 6.09, 0.33], [1.8, 1.9, 4.88], [9.34, 2.29, 9.44], [5.83, 0.13, 4.85], [9.96, 1.33, 5.6], [6.29, 2.43, 5.24], [3.41, 4.5, 5.32], [2.54, 5.49, 7.69], [10.33, 8.79, 6.64], [4.15, 2.18, 4.38], [1.91, 1.38, 8.73], [4.56, 3.23, 1.73], [1.06, 4.0, 5.79], [7.12, 9.89, 2.88], [2.31, 2.21, 2.46], [1.53, 5.18, 10.07], [3.87, 6.73, 5.92], [4.87, 4.82, 7.6], [7.11, 4.0, 6.9]], "Sc": [[8.29, 6.88, 6.48], [6.76, 1.79, 0.35], [9.26, 8.32, 9.15], [4.74, 6.03, 0.38], [5.44, 9.19, 10.14], [4.5, 0.18, 2.34], [3.52, 3.56, 9.53], [4.3, 9.22, 6.8], [5.27, 1.57, 7.86], [1.9, 9.07, 2.54], [2.04, 7.71, 10.26]]}}, "density": {"method": "The volume that VASP's r²SCAN gave after the learned potential's quench.", "known_error": "Against 31 measured amorphous metals it was 3% high on average, and its root-mean-square error in a change was 9%.", "g_per_cm3": 6.72}}